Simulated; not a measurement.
{"formula": "Np2BrCl5", "space_group": "Pm", "property": "relaxed structure and formation energy", "method": {"name": "r²SCAN+rVV10", "program": "dft", "known_error": "On compounds of Pa to Cm in our tests, with or without rVV10, it missed over 50 measured formation enthalpies by 0.07 to 0.08 eV per atom and 147 volumes by 2.2% on average."}, "notes": ["A learned potential took the relaxation's first steps, and DFT finished it. No distortion of lower symmetry was looked for, except any that an order of spins or orbitals brings, so the crystal may be unstable against one.", "The values with spin–orbit coupling rest on a further run, with no atom moved and the spins started along c. All the others leave it out. With Pa to Cm we haven't tested the coupling's effect on the formation energy against measurement, and it can differ much between functionals and between programs.", "The hull is built from a list of measured and predicted phases of these elements, in the same method. Most of those were relaxed by a learned potential and then loosely by DFT, which in a few left the potential's cell as it was.", "In our tests the cohesive energies of Th to Cm missed by up to 1 eV per atom.", "A label such as Np1 counts that element's sites, in the structure's order.", "The formation energy is relative to α-Np, solid Br₂ and Cl₂ molecules.", "Our list of phases has no other structure of this formula, so none was compared.", "A partly filled 5f shell has several states in r²SCAN, and a calculation can end in one that is up to 0.1 eV per atom above the lowest, with another gap and another ranking of the magnetic orders.", "The moments on neptunium are the spins alone, without the orbital moment, which opposes the spin and is usually as large or larger. The real moments on neptunium, and their order, may be quite different, or they may vanish.", "Neptunium has no stable isotope, so this crystal is radioactive.", "Its gap is called direct or indirect in the zone of the magnetic cell, which is twice as large as the crystal's primitive cell and folds its bands. r²SCAN puts the filled 5f levels of neptunium too high and the empty ones too low, so the real gap may be much wider than r²SCAN's, as it was by 1.5 to 2 eV in our tests of three dioxides.", "With spin–orbit coupling a gap in r²SCAN+rVV10 is usually too narrow, so it needn't be nearer the real one than the gap without.", "r²SCAN+rVV10 can choose the wrong magnetic order, or give one to a crystal that really has none."], "structure": {"cell": {"a": 7.347, "b": 4.29, "c": 7.495, "beta": 118.56}, "sites": [["Np", "1a", 0, 0, 0], ["Np", "1b", 0.336, 0.5, 0.6676], ["Br", "1a", 0.3926, 0, 0.4114], ["Cl", "1a", 0.0577, 0, 0.6343], ["Cl", "1a", 0.5805, 0, 0.9433], ["Cl", "1b", 0.2759, 0.5, 0.0196], ["Cl", "1b", 0.7626, 0.5, 0.7331], ["Cl", "1b", 0.9741, 0.5, 0.2512]], "relaxed_in": "r²SCAN+rVV10", "before_relaxation": {"source": "a calculated one from the Open Quantum Materials Database", "space_group": "Pm", "cell": {"a": 7.393, "b": 4.295, "c": 7.511, "beta": 118.98}, "sites": [["Np", "1a", 0, 0, 0], ["Np", "1b", 0.3368, 0.5, 0.6718], ["Br", "1a", 0.3894, 0, 0.4165], ["Cl", "1a", 0.0613, 0, 0.6382], ["Cl", "1a", 0.5816, 0, 0.9442], ["Cl", "1b", 0.2732, 0.5, 0.0211], ["Cl", "1b", 0.7616, 0.5, 0.7349], ["Cl", "1b", 0.9772, 0.5, 0.2499]]}}, "values": {"formation_energy_eV_per_atom": -2.434, "energy_above_hull_meV_per_atom": 2, "cohesive_energy_eV_per_atom": 4.67, "band_gap_eV": 1.98, "gap_is_direct": false, "least_direct_gap_eV": 1.99, "density_g_per_cm3": 5.85, "volume_Å3_per_atom": 25.93, "magnetic_order": "antiferromagnetic", "kind_of_order_is_decided_in_this_method": true, "net_moment_μB_per_formula_unit": 0.0, "formation_energy_with_spin_orbit_eV_per_atom": -2.371, "band_gap_with_spin_orbit_eV": 1.8, "dimensions_of_bonding": 3, "is_polar": true, "nearest_neighbours_Å": {"Np–Cl": 2.88, "Np–Br": 3.04}, "neighbours": {"Np1": "8 Cl at 2.88 to 2.97 Å and 1 Br at 3.05 Å [NpCl₈Br tricapped trigonal prism]", "Np2": "7 Cl at 2.88 to 2.98 Å and 2 Br at 3.04 Å [NpCl₇Br₂ tricapped trigonal prism]", "Br": "3 Np (2 at 3.04 and 1 at 3.05 Å)", "Cl1, Cl2, Cl3 and Cl4": "3 Np at 2.88 to 2.97 Å", "Cl5": "3 Np (2 at 2.92 and 1 at 2.98 Å)"}, "lowest_mixture_of_other_formulas": [{"formula": "NpCl3", "space_group": "P6_3/m", "share_of_atoms": 0.833, "formation_energy_eV_per_atom": -2.533, "structure_is_from": "the Materials Project"}, {"formula": "NpBr3", "space_group": "P6_3/m", "share_of_atoms": 0.167, "formation_energy_eV_per_atom": -1.952, "structure_is_from": "the Materials Project"}], "energy_above_that_mixture_meV_per_atom": 2}, "notes_on_the_results": {"notes": ["Through its 1 Br and 8 Cl, Np1 shares faces with 2 Np, and edges with 6 Np. Through its 2 Br and 7 Cl, Np2 shares faces with 2 Np, and edges with 6 Np.", "In its magnetic order, a distortion shifts atoms by up to 0.04 Å, which is averaged out in the structure that is given. Before that averaging, Np2 has 7 Cl at 2.87 to 2.98 Å; Np1 has 8 Cl at 2.87 to 2.97 Å."]}, "run_times": {"relaxation_and_ground_state": ["The learned potential PET-OMat, first guess at the structure, which DFT may not use (8 atoms): 6 s on 4 vCPUs (AMD EPYC).", "r²SCAN+rVV10 single point, 13 runs (spin-polarised): from 45 s (8 atoms, 32 k-points, light settings) to 5.0 min (16 atoms, 16 k-points, light settings) on 4 vCPUs (Intel Xeon), summing to 35 min.", "r²SCAN+rVV10 single point, 7 runs (spin-polarised): from 20 s (16 atoms, 16 k-points, light settings) to 15 min (16 atoms, 96 k-points) on 16 vCPUs, summing to 26 min.", "r²SCAN+rVV10 relaxation, 3 runs (spin-polarised, 7 steps): from 1.9 min (8 atoms, 48 k-points) to 11 min (16 atoms, 24 k-points) on 16 vCPUs, summing to 18 min.", "r²SCAN+rVV10 relaxation, with its SCF unconverged (16 atoms, 24 k-points, spin-polarised): 3.5 min on 16 vCPUs (Intel Xeon).", "r²SCAN+rVV10 single point with band energies, 3 runs (16 atoms, spin-polarised): from 1.9 min (96 k-points, bands at 76 k-points) to 5.9 min (96 k-points, bands at 105 k-points) on 16 vCPUs, summing to 9.8 min.", "r²SCAN+rVV10+SOC single point with band energies, 2 runs (16 atoms, 3×3×3 k-mesh): 3.0 min (bands at 10 k-points) and 14 min (with a search for the band edges over many further k-points) on 16 vCPUs (AMD EPYC).", "Together these used 22 vCPU-hours."]}}